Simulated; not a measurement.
{"formula": "C14H17N3O4S", "space_group": "P-1", "property": "spin–orbit splittings at the band edges", "method": {"name": "r²SCAN with spin–orbit coupling", "program": "dft", "known_error": "In our tests on 11 semiconductors with no atom heavier than tellurium, r²SCAN's split-off energies were typically 5% under the measured ones (in Carrier and Wei, arXiv:cond-mat/0403409), while its gaps are usually too narrow, and its spin splittings have had only one test against measurement (Sakano et al., arXiv:1205.3005)."}, "notes": ["The bands, and so the gap, were made self-consistent with spin–orbit coupling, with no atom moved.", "The crystal has an inversion, which with time reversal keeps every level twofold, so no band's spins are split.", "Coordinates of k are in the reciprocal axes of the conventional cell.", "The remaining notes are on the crystal's structure and ground state.", "In a crystal of molecules, the gap in r²SCAN+rVV10 was typically 35 to 45% narrower than by G₀W₀ in our tests."], "structure": {"cell": {"a": 8.203, "b": 8.661, "c": 11.997, "alpha": 100.14, "beta": 106.6, "gamma": 112.6}, "sites": [["C", "2i", 0.0737, 0.2118, 0.1322], ["C", "2i", 0.0871, 0.9502, 0.391], ["C", "2i", 0.0835, 0.1353, 0.2244], ["C", "2i", 0.082, 0.3707, 0.9489], ["C", "2i", 0.0818, 0.7732, 0.066], ["C", "2i", 0.0933, 0.4468, 0.8497], ["C", "2i", 0.0821, 0.0087, 0.7885], ["C", "2i", 0.0934, 0.8516, 0.9731], ["C", "2i", 0.241, 0.4507, 0.0671], ["C", "2i", 0.239, 0.5519, 0.4086], ["C", "2i", 0.2548, 0.0729, 0.8912], ["C", "2i", 0.2592, 0.9969, 0.9825], ["C", "2i", 0.2802, 0.5463, 0.8398], ["C", "2i", 0.3881, 0.9425, 0.6521], ["H", "2i", 0.0437, 0.5124, 0.6457], ["H", "2i", 0.0519, 0.8555, 0.4398], ["H", "2i", 0.1445, 0.0843, 0.4528], ["H", "2i", 0.1925, 0.9411, 0.3549], ["H", "2i", 0.2181, 0.1866, 0.3014], ["H", "2i", 0.2057, 0.8306, 0.1518], ["H", "2i", 0.2915, 0.4646, 0.7645], ["H", "2i", 0.2372, 0.8576, 0.6327], ["H", "2i", 0.2922, 0.6683, 0.8206], ["H", "2i", 0.4006, 0.5793, 0.923], ["H", "2i", 0.3801, 0.1848, 0.897], ["H", "2i", 0.3791, 0.6508, 0.3043], ["H", "2i", 0.3882, 0.0487, 0.0646], ["H", "2i", 0.4026, 0.9542, 0.5654], ["H", "2i", 0.43, 0.073, 0.7122], ["H", "2i", 0.5113, 0.6142, 0.4293], ["H", "2i", 0.453, 0.7523, 0.668], ["O", "2i", 0.0892, 0.0977, 0.7071], ["O", "2i", 0.2355, 0.3534, 0.147], ["O", "2i", 0.38, 0.5956, 0.1065], ["O", "2i", 0.4906, 0.1226, 0.2859], ["N", "2i", 0.0718, 0.532, 0.3302], ["N", "2i", 0.0705, 0.5878, 0.231], ["N", "2i", 0.3957, 0.6312, 0.387], ["S", "2i", 0.2423, 0.4754, 0.5303]], "relaxed_in": "r²SCAN+rVV10", "starting_structure": "a measured one from the Crystallography Open Database"}, "values": {"r²SCAN_gap_without_the_coupling_eV": 2.19, "r²SCAN_gap_with_the_coupling_eV": 2.19, "valence_top_at": "near k = (0.33, 0, −0.5)", "conduction_bottom_at": "zone-boundary point k = (0.5, −0.5, 0)", "valence_spin_splitting_meV": 0, "valence_spin_splitting_coefficient_α_eV_Å": 0, "conduction_spin_splitting_meV": 0, "conduction_spin_splitting_coefficient_α_eV_Å": 0}, "ground_state": {"method": "r²SCAN+rVV10", "program": "dft", "energy_above_hull_meV_per_atom": 229, "magnetic_order": "none"}, "notes_on_the_results": {"notes": ["Without the coupling, neither edge is a threefold level that lies clear of the other bands, so no split-off energy is given.", "The remaining notes are on the crystal's structure and ground state.", "Its volume ends 9% smaller than in the measured structure from which it began. The calculation leaves out thermal and zero-point expansion."]}, "run_times": {"this_property": ["r²SCAN single point, 2 runs (78 atoms): 17 s (60 k-points) and 29 s (18 k-points) on 16 vCPUs.", "r²SCAN single point with band energies, 3 runs (78 atoms, 18 k-points): from 18 s (bands at 68 k-points) to 72 s (bands at 95 k-points) on 16 vCPUs, summing to 2.4 min.", "r²SCAN+SOC single point with band energies (78 atoms, 18 k-points, with a search for the band edges over many further k-points): 37 s on 16 vCPUs (Intel Xeon).", "Together these used 61 vCPU-minutes."]}}